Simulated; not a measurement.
{"formula": "MgSc2F8", "space_group": "C2/m", "property": "band gap", "method": {"name": "HSE06, without phonons or spin–orbit coupling, but for the values that name the coupling", "program": "dft"}, "notes": ["HSE06's band edges were sought on its k-mesh, at points where the ground state's bands lie at or near their edges, and where its own levels pointed to a narrower gap. So a place that symmetry doesn't fix is usually taken from those bands, and is only rough.", "Coordinates of k are in the reciprocal axes of the conventional cell."], "structure": {"cell": {"a": 8.564, "b": 6.492, "c": 4.845, "beta": 105.91}, "sites": [["Mg", "2a", 0, 0, 0], ["Sc", "4i", 0.3207, 0, 0.5758], ["F", "4i", 0.1513, 0, 0.776], ["F", "4i", 0.4321, 0, 0.2431], ["F", "8j", 0.146, 0.1954, 0.2801]], "relaxed_in": "r²SCAN", "starting_structure": "a calculated one from the Alexandria database"}, "values": {"band_gap_eV": 8.7, "gap_type": "indirect", "valence_top_at": "zone-boundary point k = (0, 0, 0.5)", "conduction_bottom_at": "zone-boundary point k = (1, 0, −0.5)", "least_direct_gap_eV": 8.85, "least_direct_gap_at": "near k = (0.23, 0, −0.47)", "band_gap_with_spin_orbit_eV": 8.7}, "ground_state": {"method": "r²SCAN", "program": "dft", "energy_above_hull_meV_per_atom": 30, "band_gap_eV": 6.86, "magnetic_order": "none"}, "notes_on_the_results": {"notes": ["Spin–orbit coupling doesn't change the gap in r²SCAN on this structure, and so is taken not to change HSE06's."], "on_the_method": {"known_error": "In our tests on 19 halides to which it gave over 6 eV, HSE06 was 2 eV narrower than the measured gap on average."}}, "run_times": {"this_property": ["HSE06 single point with band energies (11 atoms, 48 k-points, bands at 5 k-points): 22 s on 16 vCPUs (AMD EPYC).", "r²SCAN+SOC single point with band energies (11 atoms, 75 k-points, with a search for the band edges over many further k-points): 10 s on 16 vCPUs (AMD EPYC).", "Together these used 8.5 vCPU-minutes.", "Of these, the runs added for a study of the band edges with spin–orbit coupling (methods run: r²SCAN+SOC) used 2.7 vCPU-minutes.", "A calculation may also rest on runs that weren't added for it."]}}